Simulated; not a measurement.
{"formula": "RbFe2Br8", "space_group": "C2/m", "property": "magnetic ground state among collinear orders", "method": {"name": "r²SCAN+U+rVV10 (U = 2.5 eV on Fe)", "program": "dft", "known_error": "On oxides and halides with a U in our tests, it told rightly whether a magnet has a net moment or is an antiferromagnet in 158 of 184, missed measured ordered moments by 0.3 μB on average, and gave an order to 10 of 11 that really have none. Its competing phases and elements may have used any of our builds. Put on one zero, their energies agreed within 0.13 meV per atom in nine of ten, but about one magnetic run in fifty ended in another state."}, "notes": ["The moments are spins alone, and a site's is that within a sphere whose radius is about 0.4 of its atom's shortest bond.", "A label such as Br1 counts that element's sites, in the structure's order."], "caution": "Some of these results are doubtful; see the notes after them.", "values": {"magnetic_order": "antiferromagnetic", "kind_of_order_is_decided_in_this_method": true, "net_moment_μB_per_formula_unit": 0.0, "site_moments_μB": {"Fe": [3.83, -3.83], "Br1": [0.13, -0.13], "Br2": [0.13, -0.13]}, "list_of_orders": [{"order": "the ground state's order (spins opposed in all of the Fe–Fe pairs at 5.02 Å, all at 5.23 Å and all at 6.38 Å)", "energy_meV_per_magnetic_atom": -11.4}, {"order": "spins opposed in all of the Fe–Fe pairs at 5.02 Å, none at 5.23 Å and none at 6.38 Å", "energy_meV_per_magnetic_atom": -9.9}, {"order": "spins opposed in none of the Fe–Fe pairs at 5.02 Å, all at 5.23 Å and none at 6.38 Å", "energy_meV_per_magnetic_atom": -9.6}, {"order": "spins opposed in all of the Fe–Fe pairs at 5.02 Å, none at 5.23 Å and all at 6.38 Å", "energy_meV_per_magnetic_atom": -8.7}, {"order": "parallel spins", "energy_meV_per_magnetic_atom": 0}]}, "structure": {"cell": {"a": 13.796, "b": 6.605, "c": 8.859, "beta": 111.68}, "sites": [["Rb", "2a", 0, 0, 0], ["Fe", "4i", 0.2001, 0, 0.6719], ["Br", "4i", 0.1791, 0, 0.3996], ["Br", "4i", 0.376, 0, 0.8427], ["Br", "8j", 0.1072, 0.2618, 0.739]], "relaxed_in": "r²SCAN+U+rVV10 (U = 2.5 eV on Fe)", "starting_structure": "a calculated one from the Alexandria database"}, "ground_state": {"method": "r²SCAN+U+rVV10", "program": "dft", "energy_above_hull_meV_per_atom": 95}, "notes_on_the_results": {"notes": ["By their coarse meshes of k-points, the list's energies can be several meV off.", "Spins are opposed in all of the Fe–Fe pairs at 5.02 Å and in all at 5.23 Å. The spins form alternating (001) layers, 2.8 to 5.4 Å apart.", "This is the lowest state found from 11 collinear starts. The list's distances and energies, per Fe, are from rougher runs with fewer k-points, on the structure relaxed from parallel spins. With the full k-points, and relaxed only where that promised a gain, this state lies 11.3 meV per Fe below parallel spins. Relaxing this order promised next to no gain, so its structure is the one to which the parallel start relaxed. The list leaves out further states, from −8.5 up.", "The electrons with a U may settle in several states, and this is the lowest that a search found in this cell.", "The ground state's Fermi level lies about 0.7 eV below a gap of about 1.2 eV, with 1 hole between them for every 11 atoms.", "The crystal comes out as a metal with its U, which suits insulators: a U favours moments, and an order of charges or orbitals that would open a gap can be missed."]}}